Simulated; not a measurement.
{"formula": "BaCuAs", "space_group": "P6_3/mmc", "property": "surface energy and work function", "of": {"face": "(1 0 -1 2)", "termination": "CuAs, with 2 Ba at 0.48 Å beneath it as cut"}, "method": {"name": "r²SCAN+rVV10 on a slab", "program": "dft", "known_error": "In our r²SCAN tests, work functions were 0.2 eV too low on average and up to 0.7 (37 faces of 16 crystals), and five elements' mean surface energies within 21% of measurement; compounds' are untested."}, "notes": ["Those differ slightly, which adds to the error of any difference between the runs, and can by itself fail a check.", "The surface stress is rough: in our test on one face of a metal, it went from 0.8 to 1.9 N/m with the mesh and the thickness.", "The cut breaks 11.7 Ba–As (3.39 Å), 11.7 Ba–Cu (3.39 Å) and 3.9 Cu–As (2.49 Å) bonds per nm², for the two new faces together.", "The slab is bare and stoichiometric. A learned potential (PET-OMat) chose its cut and starting positions, from which r²SCAN+rVV10 relaxed it. A reconstruction may have been missed, and no other thickness was tried."], "values": {"surface_energy_J_per_m2": 0.8, "work_function_eV": 2.83, "tensile_surface_stress_averaged_over_directions_N_per_m": 0.3, "outer_atoms_move_out_from_slab_middle_A": {"Cu": -0.35, "As": -0.17}}, "structure": {"cell": {"a": 4.315, "c": 9.19}, "sites": [["Ba", "2a", 0, 0, 0], ["Cu", "2c", "1/3", "2/3", 0.25], ["As", "2d", "1/3", "2/3", 0.75]], "relaxed_in": "r²SCAN+rVV10", "starting_structure": "a calculated one from the Materials Project", "slab": {"atoms": 30, "thickness_A": 14.5, "surface_cell": {"a": 4.32, "b": 11.85, "gamma": 90.0}}}, "ground_state": {"method": "r²SCAN+rVV10", "program": "dft", "energy_above_hull_meV_per_atom": 0, "magnetic_order": "none"}, "notes_on_the_results": {"notes": ["The slab has a gap of 0.13 eV, at whose middle the Fermi level is taken."]}, "run_times": {"this_property": ["The learned potential PET-OMat, first guess at the structure, which DFT may not use (6 atoms): 8 s on 4 vCPUs (Intel Xeon).", "The learned potential PET-OMat, screening and relaxations of candidate slabs, 3 runs (at most 112 atoms): from 19 s (1 face) to 2.3 min (13 faces) on 16 vCPUs (AMD EPYC), summing to 3.5 min.", "r²SCAN+rVV10 relaxation in a fixed cell, 3 runs (cell with vacuum): from 38 s (24 atoms, 45 k-points, 5 steps) to 77 s (24 atoms, 36 k-points, 6 steps) on 16 vCPUs (AMD EPYC), summing to 2.8 min.", "r²SCAN+rVV10 single point, 3 runs: from 29 s (12 atoms, 832 k-points) to 95 s (24 atoms, 78 k-points, cell with vacuum) on 16 vCPUs (AMD EPYC), summing to 3.0 min.", "r²SCAN+rVV10 single point, 2 runs (6 atoms): 78 s (1,404 k-points) and 92 s (1,495 k-points) on 4 vCPUs (AMD EPYC).", "r²SCAN+rVV10 single point with band energies, 2 runs (bands at 21 k-points, cell with vacuum): 70 s (30 atoms, 65 k-points) and 2.0 min (24 atoms, 78 k-points) on 16 vCPUs (AMD EPYC).", "r²SCAN+rVV10 single point (24 atoms, 104 k-points, cell with vacuum): 2.3 min on 16 vCPUs (AMD EPYC).", "Together these used 4.1 vCPU-hours.", "These runs were for 3 cuts of its faces together."]}}